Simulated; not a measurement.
{"series": "Ga on the Al site of amorphous Al₂SiO₅ in a stack of Al₂SiO₅ on GaN(0001), by its depth at interface 2, the N face, (000-1), of GaN under Al₂SiO₅", "what_changes": "its depth, and with it the local bonds and strain, and the potential of any built-in field, which in a glass is an accident of this small cell", "about": "These values are gathered from the members' own records, and the series may have further members that aren't given here. A pair of members is compared in the methods that have both. The methods disagree on it if two put it in opposite orders, each by more than any stated margin, and it's otherwise too close to tell if one is within that margin. Signs are counted likewise. A percentage is null where the mean size is within the margin. Agreement between methods doesn't show that they're right.", "quantities": [{"quantity": "the formation energy of charge 0, in eV, with atoms exchanged with their elements", "methods_and_checks": ["Plane-wave PAW DFT, with waves that fade out about a cutoff of 510 eV and end at 561, the one k-point (¼, ¼, ¼) and 0.01 eV of Gaussian smearing. The meta-GGA r²SCAN and the screened hybrid HSE06 each relaxed all the atoms, at a fixed lattice. Each cell is a periodic stack of 200 to 350 atoms or so, and a charge's images are corrected for in a model of layered dielectrics. Each charge has the lowest form that a search found near that site with the charge kept at the defect. Where a level lies outside the stack's gap, one of its charges is only metastable, and may lie several eV over a form that gives its carrier to the bands. A layer's band edges are calculated apart, in the same functional on a k-mesh, and lined up by the potential at its inner atoms. They are the bulk material's, and lack a thin layer's confinement, though a monolayer's are those of the lone sheet. A crystal's have r²SCAN's shift from spin–orbit coupling, which nothing else has, and a glass's lie in the tails of its bands. Against 10 measured levels of dangling bonds at Si and SiC under SiO₂, HSE06 was 0.58 eV off on average (28% of the gap). That failed our check, as it did no better between like cases than predicting no change. On Si its +1/0 levels were on average 0.31 eV too low (28%), and its 0/−1 levels 0.13 eV too high (12%). On SiC those of a C adatom over a second-layer C, which may not be the measured centre, were 2.01 eV too high (62%). On the hollow site, which was tried afterwards, its +1/0 level was 0.43 eV too low (13%), and its 0/−1 level 0.92 eV too high (28%). Against 46 measured levels of main-group defects in bulk crystals, placed in the middle of such stacks' channels, HSE06 gave a value for 43, and was 0.13 eV off on average (7% of the gap). That missed our marks, but beat predicting no change between like cases. Against 24 measured levels of transition metals placed likewise, HSE06 was 0.18 eV off on average (13% of the gap). That passed our check. Against 9 measured levels in insulators, which are less surely assigned, HSE06 gave a value for 7, and was 0.54 eV off on average (8% of the insulator's calculated gap), mostly too low. That missed our marks, but beat predicting no change between like cases. Against 36 measured valence offsets at insulators, HSE06 was 0.73 eV off on average (36% of their size), mostly too low. That missed our marks, but beat predicting no change between like cases. HSE06's isotropic hyperfine couplings were a median of 22% from 9 measured ones. That missed our marks, but beat predicting no change between like cases."], "members": [{"member": "4.9 Å into the amorphous Al₂SiO₅ from interface 2, the N face, (000-1), of GaN under Al₂SiO₅ (at Al261, which was bonded to four O)", "note": "In HSE06 these atoms have left their sites in the clean stack, by up to 1.8 Å: in charge −2, Ga276. The energies and levels of such a charge include that rearrangement.", "HSE06": 2.7, "HISS": 2.89, "r²SCAN": 2.77}, {"member": "4.0 Å into the amorphous Al₂SiO₅ from interface 2, the N face, (000-1), of GaN under Al₂SiO₅ (at Al208, which was bonded to four O)", "HSE06": 2.9, "HISS": 3.02, "r²SCAN": 3.0}, {"member": "3.3 Å into the amorphous Al₂SiO₅ from interface 2, the N face, (000-1), of GaN under Al₂SiO₅ (at Al230, which was bonded to five O)", "HSE06": 3.06, "HISS": 3.18, "r²SCAN": 3.13}, {"member": "1.0 Å into the amorphous Al₂SiO₅ from interface 2, the N face, (000-1), of GaN under Al₂SiO₅ (at Al231, which was bonded to four O and one N)", "HSE06": 2.77, "HISS": 2.94, "r²SCAN": 2.82}], "agreement": {"margin": 0.05, "all methods": {"on_each_member's_sign": {"agree": 4, "disagree": 0}, "on_each_pair's_order": {"agree": 5, "disagree": 0, "too_close_to_tell": 1}}, "HISS against HSE06": {"on_each_member's_sign": {"agree": 4, "disagree": 0}, "on_each_pair's_order": {"agree": 5, "disagree": 0, "too_close_to_tell": 1}, "mean_difference": 0.15, "mean_absolute_difference_as_percent_of_the_mean_size": 5.2, "mean_absolute_difference_in_changes_between_members_as_percent_of_their_mean_size": 21.5}, "r²SCAN against HSE06": {"on_each_member's_sign": {"agree": 4, "disagree": 0}, "on_each_pair's_order": {"agree": 5, "disagree": 0, "too_close_to_tell": 1}, "mean_difference": 0.0725, "mean_absolute_difference_as_percent_of_the_mean_size": 2.5, "mean_absolute_difference_in_changes_between_members_as_percent_of_their_mean_size": 12.4}}}]}